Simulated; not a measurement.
{"property": "capture of carriers at a defect's level", "host": "monoclinic HfO₂", "formula": "HfO2", "space_group": "P2_1/c", "defect": "Al on a site of Hf next to Sn on a site of Hf", "symbol": "Al_Hf–Sn_Hf", "level": "(-1/-2)", "series": ["Capture at the levels of Al_Hf–Sn_Hf in monoclinic HfO₂", "Capture at the (-1/-2) level of Al_Hf in monoclinic HfO₂, alone and with a neighbouring defect", "Capture at the (-1/-2) level of Sn_Hf in monoclinic HfO₂, alone and with a neighbouring defect"], "method": "Every value is calculated by DFT, and not measured, in our plane-wave PAW DFT code. Each is under its method's name: the screened hybrid HSE06; DD-r²SCAN, which is r²SCAN with a share of 1/ε∞ = 0.22 of unscreened exact exchange; the middle-range hybrid HISS; or plain r²SCAN, whose gap is too narrow. The cell has 144 sites, on r²SCAN's lattice, with one mean-value k-point and smooth cutoffs centred on 510 eV (HSE06 and HISS) and 540 eV (DD-r²SCAN and r²SCAN). Each charge's start came from a search of many sites, shapes and spins in r²SCAN and HSE06, on an earlier build. HSE06 relaxed those starts. To find two states that a downhill path joins, one charge's structure is then given the other charge and relaxed. Each method relaxed both states at those spins, and followed each along the line through the minima, with closed shells kept unpolarised. Lower electronic states were searched for at both minima's structures, and not at the other points. The points take a looser SCF tolerance than the default, which moved a test's energy by under 0.2 meV. Where the carrier leaves its orbital on the defect, the difference of the two curves is extended as a straight line. Levels have Kumagai and Oba's correction (Phys. Rev. B 89, 195205), and count from that method's own band edges. The ions beyond the cell are added, as a second vibration that a point charge displaces, to the relaxation energies, Huang–Rhys factors, light, barriers and cross-sections. Cross-sections follow Alkauskas, Yan and Van de Walle (Phys. Rev. B 90, 075202), on each method's anharmonic curves. All take HSE06's electron–phonon coupling with the bands within 26 meV of the edge, uncorrected for the cell's charge, and a point charge's Sommerfeld factor at HSE06's harmonic mean mass. That analysis is by our own code. There is no spin–orbit coupling, dispersion term, vibrational entropy or narrowing of the gap by vibrations.", "lab_check": {"result": "This kind missed most of the marks that were set before it was compared with measurements. Only its levels passed. The figures are HSE06's, mostly for Si, Ge and GaN, and no gate oxide or silicon nitride was checked.", "levels": "Passed in HSE06 and DD-r²SCAN, and missed in the other two. 55 of 57 were found, and missed by 0.13 eV on average (10% of the gap), and by up to 0.67. DD-r²SCAN's missed by 0.13, HISS's by 0.18 and r²SCAN's by 0.28. Differences within a host missed by 0.14 eV, which is 90% of their mean size, though those over 0.2 eV had the right sign in 93% of pairs. The only three in oxides (Ga₂O₃ and ZnO) were all about 0.4 eV too shallow (34 to 71% of their depth). HSE06's gaps of GaN and AlN are 8% too narrow, and the other hybrids' 5 to 16% too wide. Oxides' gaps may be further off.", "relaxation_energies": "Missed. 20 were too large by 0.17 eV on average (53% of the measured mean), as an offset and not a factor, and the other hybrids' were larger still. In GaN about 0.07 eV of that comes from how the measured ones are defined. Changes within a host were good to 28%, and those over 0.1 eV had the right sign in 96% of pairs. Ten phonon energies were 37% too low, largely as they leave out the ions beyond the cell.", "light": "Missed. All 16 energies were too low, by 0.45 eV on average (17%; DD-r²SCAN's missed by 12% and HISS's by 11%) and by up to 1.3 in ZnO, though changes over 0.2 eV within a host all had the right sign. Ten widths in GaN were within 11% on average, but their order was unreliable.", "cross_sections": "Missed badly. 30 of 44 got a value. The 16 that release under three times their relaxation energy were off by a median factor of 10, and by up to 10⁵. The other 14 were off by a median factor of about 6,000, and by up to 10¹⁰ or more, nearly all too low, as were all 7 at attractive centres.", "barriers": "Missed. The cross-sections' own had a value for only 11, which missed by 0.02 eV on average, or as much as their size. Of the 16 classical barriers on the curves, 8 were under 0.1 eV, and the rest were 0.12 to 2.3 eV. So a high barrier or a small cross-section here doesn't show that the real capture is slow."}, "known_error": "A random sample, of 69 levels of 25 defects, was repeated in HSE06 in a cell about twice as large, at one k-point. In gaps over 2 eV the levels moved by 0.3% of the gap on average, the relaxation energies by 1.5% of their mean and the barriers by 5% of theirs. In narrower gaps those were 1.3%, 7% and 27%, the last mostly in a few cases. Cross-sections typically moved under twofold, but at worst by over 10⁵ (in Ge). By the later, fuller set of those repeats, about one in nine distances between the minima, and one in seven Huang–Rhys factors, moved by 10% or more. Searching 26 crossings in all coordinates changed their barriers by about 20% of their mean, and lowered 5 by over 0.1 eV. In a small cell, VASP's HSE06 repeated 172 sums of the two relaxation energies to 0.3% of their mean in the wider gaps, and to 0.5% in the narrower. In one more it ended in another electronic state, and was 55% higher. A barrier that rests on an extended curve is rough. Searching 61 defects again, with three times the random moves, found a lower state at 7 of their 183 stable charges (4%).", "definitions": "Q is the mass-weighted distance along the straight line from the higher charge's minimum (x = 0) to the lower's (x = 1). A charge's relaxation energy is its energy at the other's structure above its own minimum. Its phonon energy is from the cell's curvature along Q about that minimum, and its Huang–Rhys factor counts the phonons in its relaxation. A barrier on the curves is the least classical energy at which the two states meet, with the carrier at its band's edge. Tunnelling or a crossing off the line can make a real activation energy far lower, and a repulsive centre's field adds to it. Marcus's is (released − λ)²/4λ, for the mean relaxation energy λ, where the two are within twofold. A capture is inverted if it releases more than the final charge's relaxation energy. Light's energies are vertical ones, between the level and that band's edge. They're given where they lie in the gap and both charges keep the carrier on the defect, and don't show that it glows. A width is at half height, for a Gaussian. It takes one vibration along the line for all those in the cell, and so is narrower than they would give wherever soft and stiff ones both take part. A cross-section is for direct capture by many phonons alone, into one final structure, and is the coefficient over √(3kT/m), with the density-of-states mass. It leaves out capture through excited or hydrogen-like states, other vibrations, Auger capture and light, so a real one can be far larger. The carrier is taken to be in its band, though many oxides trap holes by themselves. A host's atom between the sites, with an empty site beside it, has sometimes just swung aside by about 1 Å, with its bonds whole. A small v is a vacancy.", "notes_with_values_in_HSE06_unless_they_name_another_method": ["In this host HSE06 traps a hole with no defect, about 0.11 eV from its band's edge. So a defect binds one only by as much as its level is deeper than that.", "Some of these results are doubtful; see the notes after them."], "band_gap_eV": {"HSE06": 5.72, "DD-r²SCAN": 6.58, "HISS": 6.58, "r²SCAN": 4.59}, "level_above_valence_band_eV": {"HSE06": 4.72, "DD-r²SCAN": 5.27, "HISS": 5.48, "r²SCAN": 3.94}, "distance_between_the_minima_u½Å": {"HSE06": 2.64, "DD-r²SCAN": 2.82, "HISS": 2.88, "r²SCAN": 2.5}, "longest_move_of_an_atom_Å": {"HSE06": 0.24, "DD-r²SCAN": 0.26, "HISS": 0.27, "r²SCAN": 0.22}, "part_of_each_relaxation_energy_from_ions_beyond_the_cell_eV": 0.28, "states": [{"charge": -1, "net_spin_μB": 0, "structure_in_HSE06": "One Al lies on a 7-fold site of Hf, with 6 O at 1.85 to 2.11 Å. One Sn lies on a 7-fold site of Hf, with 7 O at 2.04 to 2.61 Å. Those two atoms are 3.70 Å apart.", "relaxation_energy_eV": {"HSE06": 1.4, "DD-r²SCAN": 1.51, "HISS": 1.6, "r²SCAN": 1.28}, "phonon_energy_meV": {"HSE06": 41, "DD-r²SCAN": 41, "HISS": 42, "r²SCAN": 41}, "Huang_Rhys_factor": {"HSE06": 31.0, "DD-r²SCAN": 33.0, "HISS": 35.0, "r²SCAN": 28.0}}, {"charge": -2, "net_spin_μB": 1, "structure_in_HSE06": "One Al lies on a 7-fold site of Hf, with 6 O at 1.85 to 2.10 Å. One Sn lies 0.33 Å from a 7-fold site of Hf, with 7 O at 2.09 to 2.66 Å. Those two atoms are 3.64 Å apart.", "relaxation_is_a_rough_one_from_an_extended_curve_in": "HSE06, DD-r²SCAN, HISS and r²SCAN", "relaxation_energy_eV": {"HSE06": 1.24, "DD-r²SCAN": 1.33, "HISS": 1.43, "r²SCAN": 1.04}, "phonon_energy_meV": {"HSE06": 34, "DD-r²SCAN": 33, "HISS": 34, "r²SCAN": 33}, "Huang_Rhys_factor": {"HSE06": 31.0, "DD-r²SCAN": 35.0, "HISS": 37.0, "r²SCAN": 26.0}}], "electron_capture": {"reaction": "Al_Hf–Sn_Hf(-1) + e⁻ → Al_Hf–Sn_Hf(-2)", "centre": "repulsive", "energy_released_eV": {"HSE06": 1.0, "DD-r²SCAN": 1.31, "HISS": 1.09, "r²SCAN": 0.64}, "barrier_rests_on_an_extended_curve_in": "HSE06, DD-r²SCAN, HISS and r²SCAN", "barrier_on_the_curves_eV": {"HSE06": 0.01, "DD-r²SCAN": 0.0, "HISS": 0.02, "r²SCAN": 0.05}, "Marcus's_barrier_eV": {"HSE06": 0.02, "DD-r²SCAN": 0.0, "HISS": 0.03, "r²SCAN": 0.06}, "absorbed_light_that_frees_the_carrier_eV": {"HSE06": 2.41, "DD-r²SCAN": 2.82, "HISS": 2.69, "r²SCAN": 1.92}, "direct_multiphonon_cross_section_at_300_K_cm²": {"HSE06": 4.3e-16, "DD-r²SCAN": 7.8e-16, "HISS": 3.3e-16, "r²SCAN": 1.3e-16}, "its_range_among_the_hybrids_in_decades": 0.4, "in_HSE06": {"coupling_eV_per_u½Å": 0.066, "coupling_taken_at": "Al_Hf–Sn_Hf(-2)", "Sommerfeld_factor_at_300_K": 0.009, "coefficient_at_300_K_cm³_per_s": 4e-09, "cross_section_cm²": {"150 K": 1.1e-16, "450 K": 7.2e-16}, "its_activation_energy_near_300_K_eV": 0.04}}, "hole_capture": {"reaction": "Al_Hf–Sn_Hf(-2) + h⁺ → Al_Hf–Sn_Hf(-1)", "centre": "attractive", "energy_released_eV": {"HSE06": 4.72, "DD-r²SCAN": 5.27, "HISS": 5.48, "r²SCAN": 3.94}, "barrier_on_the_curves_eV": {"HSE06": "over 2.5", "DD-r²SCAN": "over 2.5", "HISS": "over 2.5"}, "Marcus's_barrier_eV": {"HSE06": 2.18, "DD-r²SCAN": "over 2.5", "HISS": "over 2.5", "r²SCAN": 1.67}, "emitted_light_eV": {"HSE06": 3.31, "DD-r²SCAN": 3.76, "HISS": 3.88, "r²SCAN": 2.67}, "its_width_at_0_K_eV": {"HSE06": 0.57, "DD-r²SCAN": 0.58, "HISS": 0.6, "r²SCAN": 0.56}, "doubts_on_the_cross_section": "In HSE06 the capture releases over three times its relaxation energy, where one vibration gives far too little, and other routes usually take over. The coupling along the line is very weak, as it is where symmetry forbids it, so other vibrations, or a band just past the edge, may carry the capture. An attractive centre often captures much faster through its hydrogen-like states.", "direct_multiphonon_cross_section_at_300_K_cm²": {"HSE06": "under 1e-24", "DD-r²SCAN": "under 1e-24", "HISS": "under 1e-24", "r²SCAN": "under 1e-24"}, "in_HSE06": {"coupling_eV_per_u½Å": 0.0033, "coupling_taken_at": "Al_Hf–Sn_Hf(-2)", "Sommerfeld_factor_at_300_K": 30.0}}, "agreement_between_methods": {"the_level_lies": {"in the gap's upper half": "HSE06, DD-r²SCAN, HISS and r²SCAN"}, "the_lower_barrier_on_the_curves_is": {"the electron's": "HSE06, DD-r²SCAN, HISS and r²SCAN"}, "the_electron's_capture_is": {"not inverted": "HSE06, DD-r²SCAN, HISS and r²SCAN"}, "the_hole's_capture_is": {"inverted": "HSE06, DD-r²SCAN, HISS and r²SCAN"}, "range_of_λ_among_the_hybrids_as_percent_of_its_mean": 14}, "atoms_in_HSE06": {"orbital_that_takes_the_carrier": "By Löwdin's projections at x = 0.5 and one k-point, which can make like atoms differ, it has 45% on Sn1 (mostly s), 7% on O7 (mostly p) and 5% on O4 (mostly p), and 4% on the half of the atoms that is furthest from the defect.", "bonds_and_near_distances_that_change_most_Å_from_-1_to_-2": ["O11–Sn1 2.210 → 2.561", "O7–Sn1 2.076 → 2.281", "O10–Sn1 2.179 → 2.373", "Hf1–O7 2.319 → 2.166", "Hf2–O11 2.259 → 2.170", "Hf3–O11 2.255 → 2.170"], "columns": "atom | place at x = 0, in Å from the defect's middle | move to x = 1, in Å | moments at x = 0 and 1, in μB | Bader charges likewise", "nearest_atoms": ["Al1 | -1.30 -1.27 0.35 | -0.01 -0.04 0.01 | 0.00 0.00 | 2.59 2.59", "Sn1 | 1.30 1.27 -0.35 | -0.11 -0.02 0.06 | 0.00 0.41 | 2.60 2.05", "O1 | 0.25 -2.27 0.47 | 0.01 -0.01 0.00 | 0.00 0.00 | -1.46 -1.46", "O2 | -0.43 0.18 -0.57 | -0.12 -0.04 -0.01 | 0.00 0.07 | -1.45 -1.45", "O3 | -0.68 -0.55 2.02 | 0.00 -0.01 0.00 | 0.00 0.00 | -1.44 -1.44", "O4 | 0.32 2.85 0.47 | -0.05 0.11 0.01 | 0.00 0.07 | -1.35 -1.35", "O5 | 0.65 2.05 -2.15 | -0.01 0.01 -0.02 | 0.00 0.05 | -1.35 -1.36", "O6 | -2.90 -0.14 1.04 | -0.02 0.00 0.01 | 0.00 0.00 | -1.48 -1.47", "O7 | 2.11 0.02 1.10 | 0.07 -0.16 0.12 | 0.00 0.10 | -1.37 -1.38", "O8 | -2.07 -2.47 -1.17 | -0.01 0.01 -0.01 | 0.00 0.00 | -1.47 -1.48", "O9 | -2.45 -2.71 1.37 | 0.01 0.01 -0.02 | 0.00 0.00 | -1.45 -1.47", "O10 | 2.51 -0.15 -1.48 | 0.10 -0.06 -0.03 | 0.00 0.05 | -1.39 -1.39", "O11 | 2.95 2.47 -1.20 | 0.16 0.12 -0.14 | 0.00 0.03 | -1.40 -1.40", "O12 | 2.67 2.55 1.47 | 0.01 0.01 0.01 | 0.00 0.03 | -1.39 -1.39", "Hf1 | 1.02 -1.61 2.34 | 0.03 0.00 0.00 | 0.00 0.01 | 2.76 2.76", "Hf2 | 1.87 3.55 -2.86 | 0.03 -0.01 0.00 | 0.00 0.01 | 2.77 2.76", "Hf3 | 4.11 0.99 -2.45 | -0.01 0.01 0.01 | 0.00 0.01 | 2.77 2.77"]}, "curves_in_HSE06": {"columns": "x | Q in u½Å | the cell's energy in eV above its own minimum, of Al_Hf–Sn_Hf(-1) | of Al_Hf–Sn_Hf(-2). Brackets mark a point that the curve leaves out, as one charge's electrons are changing their state there or before it, and a dash one that wasn't obtained.", "points": ["-1.13 | -3.00 | 2.648 | –", "-0.88 | -2.32 | 1.439 | –", "-0.61 | -1.61 | 0.633 | –", "-0.33 | -0.87 | 0.170 | (1.377)", "0.00 | 0.00 | 0.000 | (0.905)", "0.25 | 0.66 | 0.083 | 0.538", "0.50 | 1.32 | 0.312 | 0.245", "0.75 | 1.98 | 0.664 | 0.062", "1.00 | 2.64 | 1.121 | 0.000", "1.38 | 3.64 | 1.986 | 0.137", "1.79 | 4.75 | 3.144 | 0.591", "2.23 | 5.91 | 4.565 | 1.389", "2.71 | 7.16 | 6.295 | 2.588"]}, "host_crystal": {"primitive_cell_Å": ["5.1136 0.0000 -0.0068", "0.0000 5.1816 0.0000", "-0.8647 0.0000 5.2237"], "supercell_matrix": [[-1, 2, -1], [1, 2, 1], [2, -1, -1]], "nearest_image_Å": 12.4, "means_over_directions_in_r²SCAN": {"optical_permittivity": 4.55, "static_permittivity": 17.6, "mean_longitudinal_optical_phonon_meV": 83}, "masses_of_one_band_and_valley_in_HSE06": {"electron": {"density_of_states": 1.6, "harmonic_mean": 1.3}, "hole": {"density_of_states": 3.1, "harmonic_mean": 2.7}}}, "notes_on_the_results": {"notes_with_values_in_HSE06_unless_they_name_another_method": ["Al_Hf–Sn_Hf(-2) is never the lowest charge (a negative U), by at least 0.22 eV: -1 and -3 are equal at 4.49 eV from the valence band's edge."]}, "run_times": ["HSE06 relaxation and search for lower electronic states in our DFT code, 3 runs (144 atoms): 28 to 32 s each on one H100.", "HSE06 in our DFT code: both charges' relaxations, the points of both curves, and the searches for lower electronic states (144 atoms): 194 s on one H100.", "HSE06 relaxation of the perfect supercell, and band edges in the primitive cell, in our DFT code (144 atoms): 19 s on one H200.", "HSE06 electron–phonon couplings with the band edges in our DFT code (144 atoms): 185 s on one H100.", "DD-r²SCAN in our DFT code: both charges' relaxations, the points of both curves, and the searches for lower electronic states (144 atoms): 284 s on one H100.", "DD-r²SCAN relaxation of the perfect supercell, and band edges in the primitive cell, in our DFT code (144 atoms): 17 s on one H200.", "HISS in our DFT code: both charges' relaxations, the points of both curves, and the searches for lower electronic states (144 atoms): 265 s on one H100.", "HISS relaxation of the perfect supercell, and band edges in the primitive cell, in our DFT code (144 atoms): 49 s on one H200.", "r²SCAN in our DFT code: both charges' relaxations, the points of both curves, and the searches for lower electronic states (144 atoms): 1,147 s on 32 vCPUs (AMD EPYC 9755).", "r²SCAN relaxation of the perfect supercell, and band edges in the primitive cell, in our DFT code (144 atoms): 20 s on 32 vCPUs (AMD EPYC)."]}